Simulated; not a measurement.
{"formula": "C6H4CuN5", "space_group": "P-1", "property": "effective masses", "method": {"name": "r²SCAN+rVV10 without spin–orbit coupling or phonons, as the bare bands' conductivity masses, averaged over each edge's carriers at 300 K", "program": "The DFT code and BoltzTraP2 26.3.1"}, "notes": ["A carrier's mass is the harmonic mean over directions.", "The distance to the next band is the least at one k-point, among the states within 0.1 eV of the edge.", "Values are capped at 50 mₑ. A heavier mass is only rough, and the interpolation's noise can make it far too light.", "Coordinates of k are in the reciprocal axes of the conventional cell.", "The remaining notes are on the crystal's structure and ground state.", "The gap in r²SCAN+rVV10 is typically 20 to 30% too narrow, by our tests."], "caution": "Some of these results are doubtful; see the notes after them.", "structure": {"cell": {"a": 5.751, "b": 7.613, "c": 7.973, "alpha": 69.9, "beta": 76.37, "gamma": 84.86}, "sites": [["Cu", "2i", 0.2261, 0.3663, 0.1181], ["C", "2i", 0.0476, 0.0711, 0.6925], ["C", "2i", 0.1393, 0.6389, 0.5525], ["C", "2i", 0.1613, 0.9103, 0.806], ["C", "2i", 0.1756, 0.1623, 0.515], ["C", "2i", 0.1838, 0.8676, 0.2534], ["C", "2i", 0.2767, 0.7186, 0.3782], ["N", "2i", 0.0575, 0.7464, 0.9158], ["N", "2i", 0.0844, 0.302, 0.3933], ["N", "2i", 0.2382, 0.6358, 0.9742], ["N", "2i", 0.3962, 0.9031, 0.796], ["N", "2i", 0.4408, 0.7314, 0.9016], ["H", "2i", 0.2063, 0.5242, 0.6554], ["H", "2i", 0.2895, 0.9358, 0.1178], ["H", "2i", 0.3541, 0.1151, 0.4669], ["H", "2i", 0.4556, 0.6665, 0.3396]], "relaxed_in": "r²SCAN+rVV10", "starting_structure": "a measured one from the Crystallography Open Database"}, "values": {"electron_mass_mₑ": 7.9, "electron_masses_by_direction_mₑ": {"at 9° from b": 4.2, "at 14° from a": 10, "at 2° from the normal to the ab plane": 22}, "electron_mass_within_layers_mₑ": 9.7, "electron_density_of_states_mass_mₑ": 8.2, "effective_density_of_conduction_states_at_300_K_per_cm3": 5.9e+20, "conduction_bottom_at": "near k = (−0.41, 0.49, 0.23)", "distance_to_the_next_conduction_band_eV": 0.05, "hole_mass_mₑ": 8.9, "hole_masses_by_direction_mₑ": {"at 25° from the normal to the bc plane": 4.5, "at 7° from [1−11]": 9.4, "at 11° from [011]": "over 50"}, "hole_mass_within_layers_mₑ": 6.1, "hole_density_of_states_mass_mₑ": 10, "effective_density_of_valence_states_at_300_K_per_cm3": 8.5e+20, "valence_top_at": "zone-boundary point k = (0.5, 0, 0)", "distance_to_the_next_valence_band_eV": 0.03}, "ground_state": {"method": "r²SCAN+rVV10", "program": "dft", "energy_above_hull_meV_per_atom": 272, "magnetic_order": "none"}, "notes_on_the_results": {"notes": ["Holes, whose edge lies at the zone-boundary point k = (0.5, 0, 0): 4.48 mₑ at 25° from the normal to the bc plane, 9.42 at 7° from [1−11] and 140 at 11° from [011], with a harmonic mean of 8.92. Within the layers the mass runs from 4.48 mₑ at 26° from the normal to the bc plane to 9.42 at 7° from [1−11], with a harmonic mean of 6.08. Their density-of-states mass, with all bands and valleys, is 10.4 mₑ. At the edge's own wavevector, the next band lies 0.10 eV lower. Among the states within 0.1 eV of the edge, that vertical distance falls to about 0.03 eV.", "The remaining notes are on the crystal's structure and ground state.", "Its volume ends 6% smaller than in the measured structure from which it began. The calculation leaves out thermal and zero-point expansion."], "on_the_method": {"known_error": "We have no test on bands as narrow as its electrons' and holes', whose masses depend strongly on the functional, and whose real carriers often hop as small polarons."}}, "run_times": {"this_property": ["r²SCAN+rVV10 single point with band energies, 6 runs (32 atoms, 36 k-points): from 9 s (bands at 2 k-points) to 23 s (bands at 320 k-points) on 16 vCPUs (AMD EPYC), summing to 95 s.", "BoltzTraP2, band interpolation and Boltzmann transport (32 atoms, 8 bands, 368 irreducible k-points): 8 s on 4 vCPUs (AMD EPYC).", "Together these used 26 vCPU-minutes."]}}